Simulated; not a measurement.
{"formula": "SrNi2F6", "space_group": "P-31m", "property": "magnetic ground state among collinear orders", "method": {"name": "r²SCAN+U (U = 2.4 eV on Ni)", "program": "dft", "known_error": "On oxides and halides with a U in our tests, it told rightly whether a magnet has a net moment or is an antiferromagnet in 158 of 184, missed measured ordered moments by 0.3 μB on average, and gave an order to 10 of 11 that really have none. Its competing phases and elements may have used one too. Put on one zero, their energies agreed within 0.13 meV per atom in nine of ten, but about one magnetic run in fifty ended in another state."}, "notes": ["The moments are spins alone, and a site's is that within a sphere whose radius is about 0.4 of its atom's shortest bond.", "In our tests on five chlorides and bromides, the gap in r²SCAN with a U was up to 1.5 eV too narrow. We have tested no fluoride, whose gap may be several eV too narrow."], "caution": "Some of these results are doubtful; see the notes after them.", "structure": {"cell": {"a": 5.247, "c": 5.24}, "sites": [["Sr", "1a", 0, 0, 0], ["Ni", "2d", "1/3", "2/3", 0.5], ["F", "6k", 0.3637, 0, 0.2884]], "relaxed_in": "r²SCAN+U (U = 2.4 eV on Ni)", "starting_structure": "a calculated one from the Alexandria database"}, "values": {"magnetic_order": "ferromagnetic", "kind_of_order_is_decided_in_this_method": false, "net_moment_μB_per_formula_unit": 4.0, "magnetisation_T": 0.37, "site_moments_μB": {"Ni": 1.75, "F": 0.06}, "list_of_orders": [{"order": "spins opposed in none of the Ni–Ni pairs at 3.03 Å and 1/4 at 5.25 Å", "energy_meV_per_magnetic_atom": 0.0}, {"order": "parallel spins", "energy_meV_per_magnetic_atom": 0}, {"order": "spins opposed in 1/3 of the Ni–Ni pairs at 3.03 Å and half at 5.25 Å", "energy_meV_per_magnetic_atom": 0.6}, {"order": "spins opposed in 1/3 of the Ni–Ni pairs at 3.03 Å and 3/4 at 5.25 Å", "energy_meV_per_magnetic_atom": 0.6}, {"order": "spins opposed in all of the Ni–Ni pairs at 3.03 Å and 1/4 at 5.25 Å", "energy_meV_per_magnetic_atom": 1.9}]}, "ground_state": {"method": "r²SCAN+U", "program": "dft", "energy_above_hull_meV_per_atom": 14}, "notes_on_the_results": {"notes": ["By their coarse meshes of k-points, the list's energies can be several meV off.", "The magnetic order is undecided, since the lowest states are too close to rank with confidence. One of them has opposed spins and no net moment, and the values are for another.", "This is the lowest state found from ten collinear starts. The list's distances and energies, per Ni, are from rougher runs with fewer k-points, on the structure relaxed from parallel spins. With the full k-points, and relaxed only where that promised a gain, the best other state lies within 0.1 meV per Ni of it. The gap depends on the order: in r²SCAN+U and on the same k-points, another state, with opposed spins and no net moment, has a gap that is 0.07 eV wider. In the rougher runs, an opposed order at +1.9 meV per Ni has a gap in r²SCAN+U that is 0.19 eV wider than parallel spins'. The list leaves out further states, from +1.2 up."]}}